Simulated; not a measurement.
{"formula": "Sr6CaSn(BO3)6", "space_group": "R-3", "property": "band gap", "method": {"name": "HSE06, without phonons or spin–orbit coupling, but for the values that name the coupling", "program": "dft"}, "notes": ["HSE06's band edges were sought on its k-mesh, at points where the ground state's bands lie at or near their edges, and where its own levels pointed to a narrower gap. So a place that symmetry doesn't fix is usually taken from those bands, and is only rough.", "The change that spin–orbit coupling makes to the gap is from HSE06 made self-consistent with it.", "Coordinates of k are in the reciprocal axes of the conventional cell."], "structure": {"cell": {"a": 12.309, "c": 9.203}, "sites": [["Sr", "18f", 0.034, 0.466, 0.3078], ["Ca", "3a", 0, 0, 0], ["Sn", "3b", 0, 0, 0.5], ["B", "18f", 0.0575, 0.1929, 0.2402], ["O", "18f", 0.0091, 0.2636, 0.188], ["O", "18f", 0.031, 0.8675, 0.1598], ["O", "18f", 0.0362, 0.1587, 0.388]], "relaxed_in": "r²SCAN", "starting_structure": "a calculated one from the Materials Cloud three-dimensional crystals database, as copied in the data set Massive Atomic Diversity"}, "values": {"band_gap_eV": 5.88, "gap_type": "indirect", "valence_top_at": "near k = (0.44, 0.22, 0.33)", "conduction_bottom_at": "Γ", "least_direct_gap_eV": 5.95, "least_direct_gap_at": "Γ", "band_gap_with_spin_orbit_eV": 5.88, "least_direct_gap_with_spin_orbit_eV": 5.95}, "ground_state": {"method": "r²SCAN", "program": "dft", "energy_above_hull_meV_per_atom": 0, "band_gap_eV": 4.75, "band_gap_with_spin_orbit_eV": 4.75, "magnetic_order": "none"}, "notes_on_the_results": {"on_the_method": {"known_error": "In our tests on crystals other than halides to which it gave 4 to 6 eV, HSE06 missed 14 measured band gaps by 0.4 eV on average, nearly always too narrow, and 28 edges of absorption by as much, either way."}}, "run_times": {"this_property": ["HSE06 single point with band energies (32 atoms, 3×3×3 k-mesh, bands at 1 k-point): 32 s on 16 vCPUs (AMD EPYC).", "HSE06+SOC single point with band energies (32 atoms, 3×3×3 k-mesh, bands at 1 k-point): 5.3 min on 16 vCPUs (AMD EPYC).", "Together these used 94 vCPU-minutes."]}}